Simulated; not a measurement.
{"material": "AlN with Zn on 8.33% of the cation sites and Zr on 8.33% of the cation sites, as a (0001) film at -1% biaxial strain", "wanted": "its permittivity, stiffness and piezoelectric constants", "series": ["AlN with 4 X on cation sites and 4 Zr on cation sites, in a cell of 48 formula units, as a film at -1% strain: the element X changes", "AlN with 4 Zn on cation sites and 4 X on cation sites, in a cell of 48 formula units, as a film at -1% strain: the element X changes", "AlN with 4 Zn on cation sites and 4 Zr on cation sites, in a cell of 48 formula units, as a film: the strain changes", "AlN with n Zn on cation sites and n Zr on cation sites, in a cell of 48 formula units, as a film at -1% strain: the number n changes"], "method": "Plane-wave PAW DFT in our DFT code, at 0 K, in a neutral periodic cell of 48 formula units, Al40Zn4Zr4N48, with a smooth cutoff centred at 570 eV (510 in HSE06). Structures were searched with the learned potential PET-MAD, and relaxed on the forces of r²SCAN+rVV10. The cations are in one fixed quasi-random arrangement. The film is a bulk cell with no surfaces, whose plane is held at this strain from the same composition's stress-free wurtzite phase (positive is tensile). Its height is free. Values in r²SCAN, PBEsol and LDA are each relaxed again in that functional, on its own lattice. Gaps are between the last filled and the first empty level on four k-points that include Γ, after a search for lower electronic states, and HSE06's are on the r²SCAN+rVV10 structures. Optical permittivities and Born charges are by perturbation theory, on k-points that our DFT code refines. The ions' harmonic response, the stiffness and the Berry phases are by finite differences on the k-point (¼, ¼, ¼).", "definitions": "Permittivities are relative and at fixed strain, stiffnesses are at fixed field, and piezoelectric constants are the proper ones. All are those of one domain, with no part from moving walls, hopping defects or a change of phase. Axis 3 is c, from a cation to the anion that it bonds along c, and the tensors are averaged about it. d33f = e33/C33 and e31f = e31 − e33·C13/C33 are a clamped film's, kt² = e33²/(e33² + ε₀·ε33·C33), and the sound speed is the longitudinal one at open circuit. Stiffnesses are the slopes of the stress in the strained state, and C13 is that of σ3. The effective polar frequency is that at which one vibration with all the Born charges' strength would give the ions' part of the permittivity. The shifts are means along axis 3, for a field or a strain along it, and linearity is tested only there. Coordinations are Hoppe's effective ones.", "known_errors": ["Mean errors of r²SCAN+rVV10 against measurements at room temperature, with marks that were set beforehand: undoped wurtzites' stiffness, 5% on 15 values (mark 10%); undoped wurtzites' piezoelectric constants, 17% on 6 values (mark 20%); undoped wurtzites' static permittivity, 8% on 5 values (mark 15%); AlScN's stiffness, 5% on 14 values (mark 10%) and 8% on 6 changes with doping (mark 50%); AlScN's piezoelectric constants e, 10% on 11 values (mark 20%) and 22% on 2 changes with doping (mark 50%); AlScN's piezoelectric constants d, 13% on 7 values (mark 30%); d33 in wurtzite alloys other than AlScN, 57% on 4 values (mark 30%), which misses; their gain in d33, 37% on 6 changes with doping (mark 50%); AlN alloys' coupling, 36% on 7 values (mark 30%) and 65% on 2 changes with doping (mark 50%), which misses; AlN alloys' sound speed, 6% on 5 values (mark 7%) and 20% on 3 changes with doping (mark 50%); AlN alloys' static permittivity, 19% on 8 values (mark 20%); wurtzites' optical permittivity, 12% on 11 values (mark 10%) and 37% on 5 changes with doping (mark 50%), which misses.", "For AlN and its alloys alone, the sizes were off by these amounts: static permittivity −35 to +15% (9 values); constants e −13 to +24% (14 values); constants d −22 to +28% (9 values); coupling −4 to +94% (7 values); stiffness −16 to +14% (19 values); optical permittivity −6 to −3% (3 values).", "Most alloys' measured values are films' or resonators', and laboratories differ by up to about half, so that error may not all be the method's. Strained films, GaN's piezoelectric constants and hosts other than AlN, GaN and ZnO weren't checked against measurements.", "Against denser k-meshes, in three alloys, the semilocal permittivities, stiffnesses and e33 moved by 0.2% at most, and the shears' e by under 2%.", "In 8 polar cells VASP, along our DFT code's patterns of shifts, differed on average by 12.6% in the ions' part of ε33, 1.2% in e33 and 0.3% in C33.", "In 12 nitride alloys, the standard deviation between two or three quasi-random arrangements was 0 to 8% in e33, 1 to 12% in d33f and 0 to 5% in ε33."], "phases": {"wurtzite": {"static_permittivity_33": {"r²SCAN+rVV10": 11.4, "r²SCAN": 11.48, "PBEsol": 12.25, "LDA": 11.91}, "static_permittivity_11": {"r²SCAN+rVV10": 8.71, "r²SCAN": 8.73, "PBEsol": 9.26, "LDA": 9.07}, "optical_permittivity_33": {"r²SCAN+rVV10": 4.98, "r²SCAN": 4.96, "PBEsol": 5.46, "LDA": 5.37}, "optical_permittivity_11": {"r²SCAN+rVV10": 4.68, "r²SCAN": 4.66, "PBEsol": 5.11, "LDA": 5.03}, "e33_C_per_m2": {"r²SCAN+rVV10": 1.56, "r²SCAN": 1.51, "PBEsol": 1.66, "LDA": 1.73}, "e31_C_per_m2": {"r²SCAN+rVV10": -0.72, "r²SCAN": -0.7, "PBEsol": -0.76, "LDA": -0.79}, "e15_C_per_m2": {"r²SCAN+rVV10": -0.41, "r²SCAN": -0.39, "PBEsol": -0.43, "LDA": -0.45}, "d33f_pm_per_V": {"r²SCAN+rVV10": 4.48, "r²SCAN": 4.33, "PBEsol": 5.15, "LDA": 5.14}, "e31f_C_per_m2": {"r²SCAN+rVV10": -1.26, "r²SCAN": -1.21, "PBEsol": -1.36, "LDA": -1.43}, "thickness_coupling_kt2_percent": {"r²SCAN+rVV10": 6.5, "r²SCAN": 6.0, "PBEsol": 7.3, "LDA": 7.8}, "C33_GPa": {"r²SCAN+rVV10": 349, "r²SCAN": 348, "PBEsol": 322, "LDA": 337}, "C11_GPa": {"r²SCAN+rVV10": 373, "r²SCAN": 372, "PBEsol": 348, "LDA": 364}, "C12_GPa": {"r²SCAN+rVV10": 157, "r²SCAN": 154, "PBEsol": 151, "LDA": 160}, "C13_GPa": {"r²SCAN+rVV10": 119, "r²SCAN": 116, "PBEsol": 118, "LDA": 125}, "C44_GPa": {"r²SCAN+rVV10": 99, "r²SCAN": 100, "PBEsol": 90, "LDA": 94}, "sound_speed_along_c_km_per_s": {"r²SCAN+rVV10": 9.86, "r²SCAN": 9.84, "PBEsol": 9.54, "LDA": 9.67}, "gap_eV": {"r²SCAN+rVV10": 2.73, "r²SCAN": 2.75, "PBEsol": 2.37, "LDA": 2.35, "HSE06": 3.55}, "lattice_constants_A": {"r²SCAN+rVV10": [3.133, 5.048], "r²SCAN": [3.137, 5.055], "PBEsol": [3.14, 5.053], "LDA": [3.115, 5.012]}, "what_explains_them_in_r²SCAN+rVV10": {"c_over_a": 1.611, "mean_u": 0.3818, "least_and_most_buckling_of_a_column_A": [0.37, 0.67], "volume_per_cation_site_A3": 21.45, "density_g_per_cm3": 3.835, "by_element": {"Al": {"coordination": 4.0, "bond_A": 1.886, "bader_charge_e": 2.5, "born_charge_11_33_e": [2.58, 2.73], "shift_against_N_pm_per_MV_per_cm": 0.23, "shift_against_N_pm_per_percent_of_strain": 0.87}, "Zn": {"coordination": 3.9, "bond_A": 2.025, "bader_charge_e": 1.09, "born_charge_11_33_e": [1.78, 1.98], "shift_against_N_pm_per_MV_per_cm": 0.32, "shift_against_N_pm_per_percent_of_strain": 0.99}, "Zr": {"coordination": 4.0, "bond_A": 2.047, "bader_charge_e": 2.28, "born_charge_11_33_e": [3.84, 4.37], "shift_against_N_pm_per_MV_per_cm": 0.46, "shift_against_N_pm_per_percent_of_strain": 2.13}, "N": {"coordination": 3.9, "bond_A": 1.904, "bader_charge_e": -2.36, "born_charge_11_33_e": [-2.62, -2.8]}}, "mean_stress_in_the_plane_GPa": -4.3, "effective_polar_frequency_11_33_per_cm": [641, 542], "ions'_part_of_the_permittivity_33": {"linear": 6.42, "between fields of ±1 MV/cm": 6.41}, "with_the_ions_clamped": {"e33_C_per_m2": -0.59, "C33_GPa": 457}, "ions'_part_of_e33_C_per_m2": {"linear": 2.15, "between strains of ±0.5%": 2.16}}}}, "changes": {"from": "AlN with Zn on 8.33% of the cation sites and Zr on 8.33% of the cation sites, as a (0001) film at 0% biaxial strain", "the wurtzite phase's static permittivity along c": {"r²SCAN+rVV10": -0.29, "r²SCAN": -0.28, "PBEsol": -0.34, "LDA": -0.32, "methods_agree_on_the_sign": "yes"}, "the wurtzite phase's e33, in C/m²": {"r²SCAN+rVV10": -0.2, "r²SCAN": -0.19, "PBEsol": -0.21, "LDA": -0.22, "methods_agree_on_the_sign": "yes"}, "the wurtzite phase's d33 with its plane clamped, in pm/V": {"r²SCAN+rVV10": -0.98, "r²SCAN": -0.94, "PBEsol": -1.15, "LDA": -1.14, "methods_agree_on_the_sign": "yes"}, "the wurtzite phase's thickness coupling kt², in %": {"r²SCAN+rVV10": -2.0, "r²SCAN": -1.9, "PBEsol": -2.2, "LDA": -2.3, "methods_agree_on_the_sign": "yes"}, "the wurtzite phase's C33, in GPa": {"r²SCAN+rVV10": 26, "r²SCAN": 26, "PBEsol": 26, "LDA": 27, "methods_agree_on_the_sign": "yes"}}, "r²SCAN+rVV10_structure_of_the_wurtzite_phase": {"cell_A": [[9.399, 0.0, 0.0], [0.0, 10.853, 0.0], [0.0, 0.0, 10.095]], "fractional_positions": {"Al": "0.9990 0.0000 0.9976; 0.1656 0.2466 0.9983; 0.0020 0.1611 0.2507; 0.1656 0.4078 0.2492; 0.9996 0.9989 0.5013; 0.1640 0.2440 0.5016; 0.0001 0.1652 0.7495; 0.1632 0.4121 0.7544; 0.0048 0.5027 0.9944; 0.1601 0.7557 0.9936; 0.0019 0.6732 0.2538; 0.1637 0.9260 0.2510; 0.9976 0.5008 0.5086; 0.1626 0.7587 0.5044; 0.0006 0.6681 0.7496; 0.1658 0.9197 0.7501; 0.3331 0.0008 0.9962; 0.5013 0.2468 0.9984; 0.3320 0.1669 0.2493; 0.5008 0.4023 0.2471; 0.5034 0.2420 0.5008; 0.3341 0.1648 0.7498; 0.3325 0.4922 0.9976; 0.4995 0.7561 0.9883; 0.4992 0.9302 0.2537; 0.5008 0.7592 0.5105; 0.4992 0.9207 0.7504; 0.8323 0.2443 0.9923; 0.6661 0.1589 0.2515; 0.6687 0.9983 0.5004; 0.8336 0.2450 0.5063; 0.6651 0.1648 0.7496; 0.8342 0.4155 0.7543; 0.6627 0.4988 0.9892; 0.8374 0.7537 0.9920; 0.8371 0.9233 0.2518; 0.6717 0.4976 0.5133; 0.8367 0.7526 0.5084; 0.6681 0.6688 0.7510; 0.8343 0.9185 0.7504", "Zn": "0.3321 0.0027 0.5028; 0.5020 0.4094 0.7546; 0.3309 0.6715 0.7579; 0.6671 0.9998 0.0000", "Zr": "0.3268 0.6698 0.2275; 0.3355 0.4963 0.5023; 0.8377 0.4121 0.2447; 0.6678 0.6753 0.2496", "N": "0.9995 0.0023 0.1872; 0.1619 0.2470 0.1878; 0.9975 0.1651 0.4393; 0.1504 0.4108 0.4364; 0.9991 0.0022 0.6885; 0.1652 0.2487 0.6901; 0.0004 0.1660 0.9379; 0.1650 0.4133 0.9423; 0.0155 0.5099 0.1856; 0.1498 0.7638 0.1841; 0.9991 0.6646 0.4415; 0.1554 0.9153 0.4342; 0.0001 0.4994 0.6952; 0.1561 0.7567 0.6890; 0.0005 0.6659 0.9376; 0.1651 0.9191 0.9398; 0.3309 0.0028 0.1888; 0.5032 0.2414 0.1891; 0.3323 0.1814 0.4334; 0.5200 0.4097 0.4352; 0.3311 0.0002 0.7009; 0.4998 0.2376 0.6842; 0.3324 0.1683 0.9410; 0.4983 0.4143 0.9540; 0.3336 0.4813 0.1959; 0.5011 0.7700 0.1790; 0.3337 0.6798 0.4388; 0.5100 0.9139 0.4371; 0.3224 0.4961 0.6975; 0.5084 0.7548 0.6938; 0.3296 0.6638 0.9744; 0.4903 0.9154 0.9350; 0.6697 0.9977 0.2013; 0.8340 0.2358 0.1842; 0.6714 0.1650 0.4398; 0.8350 0.4151 0.4496; 0.6693 0.9996 0.6887; 0.8343 0.2505 0.6929; 0.6661 0.1758 0.9340; 0.8362 0.4170 0.9488; 0.6554 0.4969 0.1820; 0.8462 0.7577 0.1844; 0.6676 0.6650 0.4535; 0.8353 0.9140 0.4409; 0.6772 0.5043 0.6962; 0.8348 0.7507 0.6934; 0.6676 0.6678 0.9447; 0.8439 0.9133 0.9348"}}, "run_times": ["one phase's search with PET-MAD, and its r²SCAN+rVV10 relaxations in our DFT code, 2 runs (96 atoms): 121 to 228 s each on 8 vCPUs (AMD EPYC).", "one phase's r²SCAN+rVV10 relaxations in our DFT code as a clamped film, with starts and steps from PET-MAD (96 atoms): 198 s on 8 vCPUs (Intel Xeon).", "r²SCAN+rVV10 relaxations and responses to fields and strains, for 1 phase, in our DFT code (96 atoms): 965 s on 16 vCPUs (Intel Xeon).", "the phases relaxed again in r²SCAN, in our DFT code, with steps from PET-MAD (96 atoms): 90 s on 8 vCPUs (AMD EPYC).", "r²SCAN relaxations and responses to fields and strains, for 1 phase, in our DFT code (96 atoms): 515 s on 16 vCPUs (AMD EPYC).", "the phases relaxed again in PBEsol, in our DFT code, with steps from PET-MAD (96 atoms): 67 s on 8 vCPUs (Intel Xeon).", "PBEsol relaxations and responses to fields and strains, for 1 phase, in our DFT code (96 atoms): 406 s on 16 vCPUs (AMD EPYC 9755).", "the phases relaxed again in LDA, in our DFT code, with steps from PET-MAD (96 atoms): 89 s on 8 vCPUs (AMD EPYC).", "LDA relaxations and responses to fields and strains, for 1 phase, in our DFT code (96 atoms): 264 s on 16 vCPUs (Intel Xeon).", "HSE06 single points in our DFT code, with a search for lower electronic states (96 atoms): 11 s on one H100."]}